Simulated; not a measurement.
{"formula": "CrCl2", "space_group": "Pnnm", "property": "relaxed structure and ground state", "method": {"name": "LDA", "program": "dft", "in_general": "The crystal is relaxed with density functional theory in a plane-wave PAW code, using LDA, the local density approximation, with spin. DFT starts from a learned potential's guess (PET-MAD or PET-OMat) where that lies near the starting structure, and from the starting structure too where the guess goes far. A few collinear magnetic orders are tried wherever a moment survives, and the relaxation keeps the starting symmetry unless such an order lowers it. All this is at 0 K, for perfectly ordered crystals, without zero-point energy, spin–orbit coupling, a Hubbard U or long-range dispersion forces.", "caveats": ["Its PAW files were made for PBE, and in tests two programs' LDA formation energies typically differed by 0.01 eV per atom, and by 0.02 in oxides."]}, "structure": {"cell": {"a": 5.677, "b": 6.069, "c": 3.349}, "sites": [["Cr", "2a", 0, 0, 0], ["Cl", "4g", 0.2715, 0.3358, 0]], "relaxed_in": "LDA", "starting_structure": "a measured one from the Crystallography Open Database", "before_relaxation": {"space_group": "Pnnm", "cell": {"a": 5.957, "b": 6.621, "c": 3.48}, "sites": [["Cr", "2a", 0, 0, 0], ["Cl", "4g", 0.27, 0.359, 0]]}}, "values": {"volume_Å3_per_atom": 19.23, "density_g_per_cm3": 3.54, "formation_energy_eV_per_atom": -0.971, "band_gap_eV": 0.22, "least_direct_gap_eV": 0.36, "magnetic_order": "antiferromagnetic", "net_spin_moment_μB_per_formula_unit": 0.0, "largest_atomic_spin_moment_μB": 3.11}, "measured": ["Measured at an unlisted temperature: a = 5.957 Å, b = 6.621 Å and c = 3.480 Å (Tracy et al., Acta Crystallographica 14, 927, 1961; COD 2310476). The relaxed volume is 15.9% smaller. In the measured cell, the relaxed fractional coordinates put every atom within 0.16 Å of its measured place."], "notes_on_the_results": {"notes": ["Relaxed CrCl₂: space group Pnnm, 6 atoms in the primitive cell, 19.23 Å³ per atom, 3.54 g/cm³", "Neighbours: Cr has 6 Cl (4 at 2.34 and 2 at 2.55 Å) [CrCl₆ octahedron]. Cl has 3 Cr (2 at 2.34 and 1 at 2.55 Å). The shortest Cr–Cr distance is 3.35 Å.", "Formation energy: −0.971 eV per atom, from bcc Cr (space group Im-3m) and Cl₂ molecules.", "Magnetism: antiferromagnetic, with no net moment. Spins are opposed in all of the Cr–Cr pairs at 3.35 Å and in half at 4.48 Å. The spins form (111) layers 1.3 Å apart, two up and two down. The moments within atomic spheres, whose radii are about 0.4 of each atom's shortest bond and so grow with it, are Cr ±3.11 μB.", "This is the lowest state found from 21 collinear starts. On one structure close to the final one, rougher runs with fewer k-points give the states these energies in meV per Cr, by the share of Cr–Cr pairs that are opposed: this order (all at 3.35 Å, half at 4.48 Å, all at 5.68 Å and all at 6.07 Å), −81; all at 3.35 Å, half at 4.48 Å, none at 5.68 Å and none at 6.07 Å, −76; all at 3.35 Å, half at 4.48 Å, none at 5.68 Å and all at 6.07 Å, −61; all at 3.35 Å, half at 4.48 Å, all at 5.68 Å and none at 6.07 Å, −60; parallel, 0. With each relaxed and with the full k-points, this state lies 50 meV per Cr below parallel spins. The list leaves out further states, from +7.6 up.", "This order shifts atoms by up to 0.02 Å, which is averaged out in the structure above. Before that averaging, Cr has 6 Cl (2 at 2.32, 2 at 2.36 and 2 at 2.56 Å).", "Band gap (LDA): 0.22 eV, indirect. The least direct gap is 0.36 eV. That is in the zone of the magnetic cell, which is twice as large as the crystal's primitive cell and folds its bands."]}, "run_times": {"this_calculation": ["LDA single point, 32 runs (spin-polarised): from 3 s (6 atoms, 72 k-points) to 12 s (12 atoms, 192 k-points) on 4 vCPUs (AMD EPYC), summing to 2.9 min.", "LDA single point (12 atoms, 192 k-points, spin-polarised): 11 s on 16 vCPUs (Intel Xeon).", "LDA relaxation (6 atoms, 144 k-points, spin-polarised, 10 steps): 11 s on 4 vCPUs (AMD EPYC).", "LDA relaxation, 8 runs (spin-polarised): from 4 s (12 atoms, 100 k-points, 2 steps) to 22 s (6 atoms, 720 k-points, 8 steps) on 16 vCPUs, summing to 1.9 min.", "LDA single point with band energies (12 atoms, 192 k-points, bands at 95 k-points, spin-polarised): 25 s on 16 vCPUs (Intel Xeon).", "LDA single point with band energies (12 atoms, 192 k-points, bands at 11 k-points, spin-polarised): 16 s on 4 vCPUs (AMD EPYC).", "Together these used 53 vCPU-minutes."]}}